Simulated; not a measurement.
{"material": "amorphous Si₀.₈Sm₀.₂O₁.₉ on GaN", "family": "amorphous insulators on GaN and silicon carbide", "design": {"channel": "GaN", "host": "Si", "guest": "Sm", "share": 0.2, "nitrogen": 0}, "what": "one cell of amorphous Si₀.₈Sm₀.₂O₁.₉", "formula": "Sm8O76Si32", "method": "Quenched from the melt with the learned potential PET-MAD, which also gave the vibrations, and relaxed with its cell in r²SCAN (our DFT code). The gap with vibrations is from one snapshot, so its difference from the gap at rest is noisy. A gap is at Γ. It passes over one filled level for every 20 anions, and up to as many empty ones that are spread over fewer than ten atoms. The optical permittivity is from r²SCAN in VASP.", "check_against_measurements": {"summary": "Barriers for holes were compared with 18 photoemission values from three groups, mostly of simple oxides on GaN. A change of insulator within one group's values was 0.63 eV off, against 1.03 eV for predicting no change, but among the metal oxides alone it was hardly better than predicting no change. Barriers for electrons failed the same check (1.6 eV off, no better than no change), and oxynitrides, the interface's own dipole and the other properties are unchecked.", "properties": {"barrier for holes": {"bar": "missed, with an error in a change of 0.63 eV, where 0.5 was allowed and predicting no change gives 1.03", "least_change_taken_as_resolved": "0.65 eV"}}, "failed": {"barrier for electrons": "an error in a change of 1.63 eV, against a bar of 0.50 and 1.60 for predicting no change"}}, "known_limit": "Against 12 measured cases on GaN and SiC, ten of this method's conduction edges were within about 0.8 eV, as often high as low. MgO's was about 3 eV too low, and that of an oxide of Al and Ti 1.5 eV too high. So a change in the barrier for electrons between insulators was no better than predicting none. Where our DFT code holds a lanthanide's 4f shell in the core, it uses pslibrary's PAW files with an added f projector. That projector was set by agreement with VASP, so a repeat in VASP isn't wholly independent.", "caveats": ["The learned potential treated Sm as Y. DFT has Sm with its 4f shell in the core, so the edges leave out any 4f levels.", "By our own rule, a cell is partly crystallised if its cations' strongest Bragg peak is over half a perfect crystal's. Glassy ones have 0.15 to 0.4 of it, and some lie between.", "The hybrid's gaps of these glasses can miss those of real films by about 2 eV either way. Silica's is 9.9 eV against a measured 8.9 (Afanas'ev and Stesmans, 2000), and MgO's barriers on GaN are 2.3 eV for holes and 0.1 for electrons, against a measured 1.2 and 2.8 (Supardan and colleagues, 2019)."], "quench_ps": 13.8, "partly_crystallised": false, "density_g_cm3": 3.088, "optical_permittivity_zz": 2.387, "gap_ev": {"r2scan": 4.958, "hse06": 6.01, "dielectric_dependent_pbe0": 8.413, "dielectric_dependent_pbe0_with_vibrations": 8.078}, "cations": {"Si": {"anions_around": 4.0, "median_bond_angstrom": 1.624}, "Sm": {"anions_around": 6.75, "median_bond_angstrom": 2.42}}, "largest_force_left_ev_angstrom": 0.043, "structure_from_learned_potential": {"lattice_angstrom": [[12.118, 0.0, 0.0], [0.0, 12.118, 0.0], [0.0, 0.0, 12.118]], "sites_fractional": [["O", 0.824, 0.0056, 0.9556], ["O", 0.1912, 0.1827, 0.8313], ["O", 0.79, 0.6059, 0.3787], ["O", 0.333, 0.7229, 0.1417], ["O", 0.329, 0.088, 0.2897], ["O", 0.7266, 0.9674, 0.7611], ["O", 0.7075, 0.711, 0.7194], ["Sm", 0.8365, 0.6261, 0.7828], ["O", 0.7973, 0.4294, 0.9501], ["O", 0.972, 0.7358, 0.4176], ["O", 0.8762, 0.4346, 0.7071], ["O", 0.7361, 0.0808, 0.344], ["O", 0.1975, 0.9744, 0.8678], ["O", 0.5697, 0.2006, 0.4199], ["Si", 0.1501, 0.4911, 0.9674], ["O", 0.1754, 0.5652, 0.8576], ["Si", 0.1247, 0.6718, 0.8006], ["Si", 0.1173, 0.0766, 0.8413], ["O", 0.3164, 0.7137, 0.5374], ["O", 0.1236, 0.8316, 0.5439], ["O", 0.9851, 0.552, 0.3195], ["Sm", 0.018, 0.8602, 0.7323], ["Sm", 0.3045, 0.2173, 0.1474], ["Si", 0.4555, 0.3572, 0.9375], ["Si", 0.7744, 0.9119, 0.8692], ["O", 0.874, 0.8254, 0.8324], ["Si", 0.4055, 0.8303, 0.1063], ["O", 0.9556, 0.2358, 0.6808], ["O", 0.4019, 0.1239, 0.5504], ["Si", 0.9408, 0.0219, 0.0164], ["Si", 0.6966, 0.3758, 0.8723], ["Si", 0.2144, 0.6663, 0.1386], ["O", 0.1476, 0.6022, 0.4617], ["O", 0.9419, 0.0961, 0.1286], ["O", 0.9576, 0.3143, 0.877], ["O", 0.3388, 0.5083, 0.4317], ["Si", 0.1166, 0.5587, 0.3401], ["O", 0.5441, 0.1111, 0.2274], ["O", 0.4561, 0.4869, 0.8945], ["O", 0.0168, 0.4839, 0.9864], ["Sm", 0.9061, 0.0928, 0.3801], ["O", 0.1256, 0.2256, 0.1481], ["Si", 0.2427, 0.8061, 0.6026], ["O", 0.8413, 0.5193, 0.1516], ["O", 0.6283, 0.622, 0.5435], ["Si", 0.9074, 0.4649, 0.5747], ["O", 0.4909, 0.9961, 0.4009], ["O", 0.0209, 0.0864, 0.9308], ["O", 0.5508, 0.8236, 0.6315], ["Si", 0.5189, 0.0981, 0.4876], ["Si", 0.2709, 0.5922, 0.5133], ["Si", 0.8381, 0.6452, 0.1157], ["Si", 0.5922, 0.7001, 0.6509], ["O", 0.3401, 0.8792, 0.0022], ["O", 0.3756, 0.2995, 0.8416], ["O", 0.1154, 0.7442, 0.0992], ["O", 0.2012, 0.7503, 0.7223], ["Si", 0.243, 0.3034, 0.8358], ["O", 0.8812, 0.0774, 0.5618], ["O", 0.5261, 0.7855, 0.0774], ["Si", 0.8874, 0.3108, 0.7636], ["Si", 0.9226, 0.3876, 0.9847], ["O", 0.927, 0.8695, 0.5863], ["O", 0.0046, 0.9473, 0.3904], ["O", 0.8853, 0.7223, 0.2171], ["O", 0.0504, 0.0476, 0.7218], ["Si", 0.3206, 0.9958, 0.9367], ["Si", 0.9968, 0.2182, 0.1621], ["O", 0.5891, 0.654, 0.9198], ["O", 0.0874, 0.7646, 0.8942], ["O", 0.2103, 0.551, 0.0693], ["O", 0.6827, 0.8466, 0.9407], ["O", 0.5975, 0.0485, 0.582], ["Sm", 0.7397, 0.9336, 0.5894], ["O", 0.0421, 0.4524, 0.5852], ["Si", 0.167, 0.4193, 0.6156], ["O", 0.0098, 0.6593, 0.7355], ["Sm", 0.2589, 0.1529, 0.4503], ["O", 0.2461, 0.5274, 0.6278], ["O", 0.7004, 0.2823, 0.2642], ["Sm", 0.8341, 0.3936, 0.2894], ["O", 0.3049, 0.9173, 0.6216], ["O", 0.1636, 0.4355, 0.3222], ["O", 0.988, 0.8992, 0.0395], ["O", 0.9524, 0.2431, 0.2868], ["O", 0.659, 0.4886, 0.8062], ["Si", 0.4484, 0.0263, 0.2769], ["O", 0.199, 0.3702, 0.9441], ["O", 0.925, 0.3133, 0.0943], ["Si", 0.9046, 0.6618, 0.3329], ["O", 0.4092, 0.3324, 0.0562], ["Si", 0.0046, 0.8505, 0.4777], ["O", 0.2202, 0.3445, 0.5136], ["O", 0.5058, 0.6224, 0.7225], ["O", 0.307, 0.0931, 0.0243], ["O", 0.588, 0.3223, 0.9256], ["O", 0.9187, 0.6857, 0.0107], ["Si", 0.9935, 0.1245, 0.6163], ["Si", 0.7513, 0.6556, 0.5007], ["Si", 0.6427, 0.1707, 0.3074], ["Si", 0.6282, 0.7462, 0.0063], ["O", 0.4144, 0.0094, 0.8458], ["Si", 0.0217, 0.7746, 0.0122], ["O", 0.8484, 0.5908, 0.5818], ["O", 0.3208, 0.2921, 0.3383], ["O", 0.1848, 0.3553, 0.728], ["O", 0.4261, 0.9168, 0.2049], ["O", 0.0859, 0.1412, 0.5228], ["O", 0.7592, 0.2849, 0.7955], ["Sm", 0.4608, 0.9721, 0.6846], ["Si", 0.2697, 0.3971, 0.3952], ["O", 0.7558, 0.7854, 0.4916], ["O", 0.7163, 0.6866, 0.0855], ["Si", 0.5462, 0.5635, 0.8348], ["O", 0.8617, 0.3974, 0.4732], ["O", 0.1833, 0.6418, 0.2641]]}, "structure_after_r2scan": {"lattice_angstrom": [[11.677, -0.12, -0.13], [-0.12, 12.552, -0.202], [-0.13, -0.202, 12.178]], "sites_fractional": [["O", 0.802, 0.0187, 0.9728], ["O", 0.1843, 0.1982, 0.8534], ["O", 0.7936, 0.5993, 0.3836], ["O", 0.3311, 0.7337, 0.13], ["O", 0.321, 0.0736, 0.2893], ["O", 0.6658, 0.9698, 0.7882], ["O", 0.7168, 0.7145, 0.721], ["Sm", 0.8223, 0.6018, 0.7972], ["O", 0.7876, 0.4193, 0.9408], ["O", 0.9854, 0.727, 0.4264], ["O", 0.8729, 0.4276, 0.7048], ["O", 0.738, 0.0866, 0.3056], ["O", 0.1853, 0.9902, 0.8636], ["O", 0.5786, 0.1811, 0.4192], ["Si", 0.1378, 0.5031, 0.9641], ["O", 0.1624, 0.5701, 0.8549], ["Si", 0.1123, 0.6759, 0.8065], ["Si", 0.1078, 0.0944, 0.8456], ["O", 0.3389, 0.6981, 0.5617], ["O", 0.1584, 0.8241, 0.5247], ["O", 0.9958, 0.5491, 0.3209], ["Sm", 0.0432, 0.8804, 0.746], ["Sm", 0.3185, 0.219, 0.1541], ["Si", 0.4484, 0.3681, 0.9368], ["Si", 0.7575, 0.9319, 0.8758], ["O", 0.8686, 0.899, 0.8027], ["Si", 0.4024, 0.8335, 0.0822], ["O", 0.9441, 0.2365, 0.6642], ["O", 0.4176, 0.097, 0.5461], ["Si", 0.932, 0.0271, 0.0197], ["Si", 0.6855, 0.3666, 0.8584], ["Si", 0.2085, 0.678, 0.1425], ["O", 0.1681, 0.5953, 0.4648], ["O", 0.9476, 0.0995, 0.1324], ["O", 0.9523, 0.3084, 0.8687], ["O", 0.3601, 0.4966, 0.4498], ["Si", 0.1339, 0.5579, 0.3408], ["O", 0.5249, 0.1206, 0.2179], ["O", 0.4593, 0.4968, 0.9076], ["O", 0.0001, 0.4853, 0.9776], ["Sm", 0.9121, 0.0806, 0.369], ["O", 0.1294, 0.2373, 0.1507], ["Si", 0.2579, 0.7924, 0.6121], ["O", 0.8316, 0.5254, 0.1464], ["O", 0.623, 0.6209, 0.5483], ["Si", 0.9011, 0.4612, 0.5744], ["O", 0.5025, 0.9852, 0.3788], ["O", 0.005, 0.0901, 0.9294], ["O", 0.5529, 0.8173, 0.6356], ["Si", 0.5364, 0.0737, 0.4782], ["Si", 0.2902, 0.5809, 0.5283], ["Si", 0.833, 0.649, 0.124], ["Si", 0.5926, 0.6998, 0.6562], ["O", 0.3265, 0.883, 0.9858], ["O", 0.3666, 0.3204, 0.8338], ["O", 0.1065, 0.759, 0.1169], ["O", 0.1906, 0.7395, 0.7208], ["Si", 0.2294, 0.3169, 0.8367], ["O", 0.8783, 0.0634, 0.5572], ["O", 0.5152, 0.7814, 0.0295], ["Si", 0.8807, 0.3067, 0.7528], ["Si", 0.9164, 0.38, 0.9771], ["O", 0.9587, 0.869, 0.5879], ["O", 0.0157, 0.9336, 0.3875], ["O", 0.892, 0.7155, 0.2287], ["O", 0.0514, 0.0687, 0.7201], ["Si", 0.3136, 0.0033, 0.9377], ["Si", 0.9961, 0.2244, 0.1623], ["O", 0.6351, 0.6357, 0.9169], ["O", 0.0892, 0.7678, 0.9062], ["O", 0.1929, 0.569, 0.0671], ["O", 0.715, 0.8293, 0.9432], ["O", 0.6225, 0.0249, 0.5654], ["Sm", 0.7588, 0.9087, 0.6195], ["O", 0.0405, 0.4589, 0.5831], ["Si", 0.1654, 0.4177, 0.6154], ["O", 0.9877, 0.6689, 0.752], ["Sm", 0.2664, 0.1483, 0.4511], ["O", 0.2553, 0.517, 0.6372], ["O", 0.6798, 0.2872, 0.2598], ["Sm", 0.8255, 0.3962, 0.2867], ["O", 0.3156, 0.8974, 0.6598], ["O", 0.1851, 0.4402, 0.3189], ["O", 0.9788, 0.9061, 0.0331], ["O", 0.9476, 0.2471, 0.2842], ["O", 0.6469, 0.4731, 0.7911], ["Si", 0.4448, 0.0211, 0.2639], ["O", 0.1911, 0.3886, 0.9419], ["O", 0.923, 0.3112, 0.0863], ["Si", 0.9133, 0.6544, 0.3406], ["O", 0.4033, 0.3423, 0.0533], ["Si", 0.0276, 0.8436, 0.4758], ["O", 0.2174, 0.3454, 0.5126], ["O", 0.5074, 0.6272, 0.7348], ["O", 0.2959, 0.0871, 0.0358], ["O", 0.5767, 0.3201, 0.9172], ["O", 0.9098, 0.6946, 0.0165], ["Si", 0.9889, 0.1248, 0.61], ["Si", 0.7523, 0.6481, 0.5057], ["Si", 0.637, 0.1718, 0.2961], ["Si", 0.6399, 0.7413, 0.0017], ["O", 0.4107, 0.0318, 0.8551], ["Si", 0.0167, 0.7836, 0.0205], ["O", 0.8425, 0.58, 0.5874], ["O", 0.3336, 0.289, 0.3482], ["O", 0.1665, 0.3498, 0.7241], ["O", 0.4379, 0.9199, 0.1781], ["O", 0.0813, 0.1407, 0.5158], ["O", 0.7472, 0.2791, 0.7801], ["Sm", 0.4835, 0.9783, 0.6998], ["Si", 0.2819, 0.3936, 0.4021], ["O", 0.7666, 0.7727, 0.5002], ["O", 0.7071, 0.6994, 0.1075], ["Si", 0.5509, 0.5601, 0.8371], ["O", 0.8511, 0.3941, 0.4727], ["O", 0.1947, 0.6443, 0.2669]]}, "run_times": ["r²SCAN and HSE06 on the channel's crystal in our DFT code (4 atoms): 11 s on 16 vCPUs (Intel Xeon).", "melt, quench and vibrations of the glass with PET-MAD, 6 runs (116 atoms): 2,537 to 2,732 s each on 4 vCPUs (AMD EPYC).", "r²SCAN relaxation of the glass in our DFT code, 6 runs (116 atoms): 136 to 487 s each on 16 vCPUs (AMD EPYC, Intel Xeon).", "levels of the glass in our DFT code, once with HSE06 and twice with dielectric-dependent PBE0, 6 runs (116 atoms): 236 to 790 s each on 16 vCPUs (AMD EPYC, Intel Xeon).", "melt and quench of the insulator on the channel with PET-MAD, 10 runs (293 atoms): 911 to 1,542 s each on 16 vCPUs (AMD EPYC, Intel Xeon).", "r²SCAN relaxation of the stack in our DFT code, 10 runs (383 atoms): 429 to 1,152 s each on 16 vCPUs (AMD EPYC, Intel Xeon)."]}